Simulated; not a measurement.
{"formula": "Li2Ca4Si4O13", "space_group": "P-1", "property": "elastic stiffness", "method": {"name": "r²SCAN, from the stresses under strains of about 1% with the atoms relaxed, at 0 K", "program": "dft", "known_error": "In our tests of r²SCAN on semiconductors and insulators without moments, the bulk modulus was typically 6% from the measured one (167 crystals), and the shear modulus 4%, mostly too high (57)."}, "notes": ["The constants are the independent ones, in Voigt's notation, with x along a and y in the plane of a and b.", "The first three moduli are a polycrystal's, as Hill's means of Reuss's and Voigt's bounds, and they give the sound speeds and the Debye temperature. The hydrostatic bulk modulus is a single crystal's, in the limit of zero pressure. The minimum conductivity is Cahill's estimate of what vibrations alone would carry in the same solid fully disordered, at high temperature, and isn't the crystal's.", "An elastically stable crystal can still have unstable vibrations.", "The remaining notes are on the crystal's structure and ground state.", "The gap in r²SCAN is typically 20 to 30% too narrow, by our tests."], "structure": {"cell": {"a": 7.168, "b": 8.214, "c": 10.451, "alpha": 70.82, "beta": 90.08, "gamma": 77.8}, "sites": [["Li", "2i", 0.1907, 0.076, 0.3886], ["Li", "2i", 0.2556, 0.0927, 0.9079], ["Ca", "2i", 0.0756, 0.7103, 0.9064], ["Ca", "2i", 0.0869, 0.6892, 0.5036], ["Ca", "2i", 0.43, 0.2918, 0.1083], ["Ca", "2i", 0.4313, 0.2964, 0.4962], ["Si", "2i", 0.0764, 0.5822, 0.2223], ["Si", "2i", 0.2613, 0.9259, 0.679], ["Si", "2i", 0.2833, 0.8839, 0.1953], ["Si", "2i", 0.3615, 0.4061, 0.7802], ["O", "2i", 0.0912, 0.8224, 0.6653], ["O", "2i", 0.1365, 0.4892, 0.3813], ["O", "2i", 0.1346, 0.4644, 0.1264], ["O", "2i", 0.1454, 0.7691, 0.1519], ["O", "2i", 0.1565, 0.3431, 0.7995], ["O", "2i", 0.2069, 0.1232, 0.5657], ["O", "2i", 0.227, 0.0884, 0.0989], ["O", "2i", 0.2674, 0.912, 0.8399], ["O", "2i", 0.2797, 0.8539, 0.3558], ["O", "2i", 0.3787, 0.5085, 0.8848], ["O", "2i", 0.3832, 0.4969, 0.622], ["O", "2i", 0.4793, 0.8306, 0.6603], ["O", "2i", 0.4984, 0.7964, 0.1583]], "relaxed_in": "r²SCAN", "starting_structure": "a calculated one from the Materials Project"}, "values": {"bulk_modulus_GPa": 85.7, "shear_modulus_GPa": 49.8, "young_modulus_GPa": 125, "poisson_ratio": 0.26, "elastically_stable": true, "elastic_constants_GPa": {"C11": 162, "C12": 59.0, "C13": 41.1, "C22": 147, "C23": 48.3, "C33": 172, "C44": 40.7, "C55": 41.5, "C66": 63.7, "C14": -7.2, "C15": 4.3, "C16": -0.6, "C24": -0.4, "C25": 1.8, "C26": 1.9, "C34": -14.4, "C35": 0.0, "C36": 1.7, "C45": 0.6, "C46": 0.1, "C56": -5.8}, "density_g_per_cm3": 2.9, "hydrostatic_bulk_modulus_GPa": 84.9, "bulk_modulus_bounds_GPa": [84.9, 86.4], "shear_modulus_bounds_GPa": [48.3, 51.3], "universal_anisotropy_index": 0.33, "bulk_over_shear_modulus": 1.72, "young_moduli_along_x_y_z_GPa": [134, 118, 149], "linear_compressibilities_along_x_y_z_per_TPa": [3.83, 4.0, 3.95], "longitudinal_sound_speed_km_per_s": 7.24, "transverse_sound_speed_km_per_s": 4.15, "mean_sound_speed_km_per_s": 4.61, "debye_temperature_K": 594, "minimum_lattice_thermal_conductivity_W_per_m_K": 1.6}, "ground_state": {"method": "r²SCAN", "program": "dft", "energy_above_hull_meV_per_atom": 4, "magnetic_order": "none"}, "run_times": {"this_property": ["r²SCAN relaxation in a fixed cell for the elastic constants, 11 runs (46 atoms, 36 k-points): from 24 s (5 steps) to 2.4 min (6 steps) on 16 vCPUs, summing to 9.5 min.", "r²SCAN relaxation in a fixed cell for the elastic constants, 2 runs (46 atoms, 36 k-points): 4 s (4 steps) and 4 s (6 steps) on one H100 GPU.", "Together these used 2.5 vCPU-hours and 8 s of an H100."]}}